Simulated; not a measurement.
{"series": "β-Hydride elimination from OMe in M(OMe), in the gas", "what_changes": "the central atom, M", "about": "These values are gathered from the members' own records, and the series may have further members that aren't given here. A pair of members is compared in the methods that have both. The methods disagree on it if two put it in opposite orders, each by more than any stated margin, and it's otherwise too close to tell if one is within that margin. Signs are counted likewise. A percentage is null where the mean size is within the margin. Agreement between methods doesn't show that they're right.", "quantities": [{"quantity": "the reaction's enthalpy at 298 K, in kJ/mol", "methods_and_checks": ["Single points, in Gaussian bases, on PBE0-D3(BJ) structures, with shared vibrational and spin–orbit terms. CCSD(T) is in a triple-zeta basis, with MP2's correction to quadruple zeta. A member may never have been made. The check that follows covers only the members that are marked as within it. On 16 measured enthalpies of reductive elimination (of H2, CH4, SiH4 or a halogen, mostly from groups 13 and 14), ωB97M-V is off by a mean of 11 kJ/mol (3.7%), and passes the marks that were set beforehand."], "members": [{"member": "Li(OMe)", "ωB97M-V": 224.8, "PBE0-D3(BJ)": 239.6, "r²SCAN-D4": 236.1, "ωB97M(2)": 226.1, "CCSD(T)": 229.0}, {"member": "Cu(OMe)", "note": "CCSD(T) is unsure for Cu(OMe), whose T1 diagnostic is 0.041.", "ωB97M-V": 67.5, "PBE0-D3(BJ)": 77.6, "r²SCAN-D4": 80.8, "ωB97M(2)": 73.7, "CCSD(T)": 70.5}, {"member": "Ag(OMe)", "ωB97M-V": 40.1, "PBE0-D3(BJ)": 46.6, "r²SCAN-D4": 47.0, "ωB97M(2)": 41.2, "CCSD(T)": 35.8}, {"member": "Ga(OMe)", "ωB97M-V": 213.8, "PBE0-D3(BJ)": 224.3, "r²SCAN-D4": 230.2, "ωB97M(2)": 218.5, "CCSD(T)": 212.8}, {"member": "In(OMe)", "ωB97M-V": 180.8, "PBE0-D3(BJ)": 191.6, "r²SCAN-D4": 197.1, "ωB97M(2)": 186.8, "CCSD(T)": 181.4}], "agreement": {"margin": 4.0, "all methods": {"on_each_member's_sign": {"agree": 5, "disagree": 0}, "on_each_pair's_order": {"agree": 10, "disagree": 0}}, "PBE0-D3(BJ) against ωB97M-V": {"on_each_member's_sign": {"agree": 5, "disagree": 0}, "on_each_pair's_order": {"agree": 10, "disagree": 0}, "mean_difference": 10.5, "mean_absolute_difference_as_percent_of_the_mean_size": 7.2, "mean_absolute_difference_in_changes_between_members_as_percent_of_their_mean_size": 3.4}, "r²SCAN-D4 against ωB97M-V": {"on_each_member's_sign": {"agree": 5, "disagree": 0}, "on_each_pair's_order": {"agree": 10, "disagree": 0}, "mean_difference": 12.8, "mean_absolute_difference_as_percent_of_the_mean_size": 8.8, "mean_absolute_difference_in_changes_between_members_as_percent_of_their_mean_size": 4.7}, "ωB97M(2) against ωB97M-V": {"on_each_member's_sign": {"agree": 5, "disagree": 0}, "on_each_pair's_order": {"agree": 10, "disagree": 0}, "mean_difference": 3.86, "mean_absolute_difference_as_percent_of_the_mean_size": 2.7, "mean_absolute_difference_in_changes_between_members_as_percent_of_their_mean_size": 2.9}, "CCSD(T) against ωB97M-V": {"on_each_member's_sign": {"agree": 5, "disagree": 0}, "on_each_pair's_order": {"agree": 10, "disagree": 0}, "mean_difference": 0.5, "mean_absolute_difference_as_percent_of_the_mean_size": 1.8, "mean_absolute_difference_in_changes_between_members_as_percent_of_their_mean_size": 4.1}}}, {"quantity": "the saddle point's enthalpy over the separate reactants at 298 K, in kJ/mol", "methods_and_checks": ["Single points, in Gaussian bases, on PBE0-D3(BJ) structures, with shared vibrational and spin–orbit terms. CCSD(T) is in a triple-zeta basis, with MP2's correction to quadruple zeta. A member may never have been made. The check that follows covers only the members that are marked as within it. A check on 9 measured activation energies (of β-hydride elimination from alkyls of B, Al and Ga, and of the decay of SiH4, Si2H6 and GeH4) missed its marks, as only 5 gave a saddle in PBE0. With ωB97M-V added for such saddles, 9 of the same cases give one, and ωB97M-V is off by a mean of 10 kJ/mol (6.3%), and most on Si2H6, whose saddle lies under its products. Its changes between like molecules are 83% off, and too few are clear for a verdict."], "members": [{"member": "Li(OMe)", "note": "In enthalpy the saddle lies below the separate products, so parting those takes more than this barrier.", "ωB97M-V": 162.2, "PBE0-D3(BJ)": 171.4, "r²SCAN-D4": 167.1, "ωB97M(2)": 164.7, "CCSD(T)": 166.3}, {"member": "Cu(OMe)", "note": "CCSD(T) is unsure for Cu(OMe), whose T1 diagnostic is 0.041.", "ωB97M-V": 104.0, "PBE0-D3(BJ)": 104.7, "r²SCAN-D4": 102.4, "ωB97M(2)": 106.6, "CCSD(T)": 96.0}, {"member": "Ag(OMe)", "ωB97M-V": 107.3, "PBE0-D3(BJ)": 110.3, "r²SCAN-D4": 111.1, "ωB97M(2)": 113.9, "CCSD(T)": 114.9}], "agreement": {"margin": 4.0, "all methods": {"on_each_member's_sign": {"agree": 3, "disagree": 0}, "on_each_pair's_order": {"agree": 2, "disagree": 0, "too_close_to_tell": 1}}, "PBE0-D3(BJ) against ωB97M-V": {"on_each_member's_sign": {"agree": 3, "disagree": 0}, "on_each_pair's_order": {"agree": 2, "disagree": 0, "too_close_to_tell": 1}, "mean_difference": 4.3, "mean_absolute_difference_as_percent_of_the_mean_size": 3.5, "mean_absolute_difference_in_changes_between_members_as_percent_of_their_mean_size": 14.6}, "r²SCAN-D4 against ωB97M-V": {"on_each_member's_sign": {"agree": 3, "disagree": 0}, "on_each_pair's_order": {"agree": 2, "disagree": 0, "too_close_to_tell": 1}, "mean_difference": 2.37, "mean_absolute_difference_as_percent_of_the_mean_size": 2.8, "mean_absolute_difference_in_changes_between_members_as_percent_of_their_mean_size": 11.2}, "ωB97M(2) against ωB97M-V": {"on_each_member's_sign": {"agree": 3, "disagree": 0}, "on_each_pair's_order": {"agree": 2, "disagree": 0, "too_close_to_tell": 1}, "mean_difference": 3.9, "mean_absolute_difference_as_percent_of_the_mean_size": 3.1, "mean_absolute_difference_in_changes_between_members_as_percent_of_their_mean_size": 7.0}, "CCSD(T) against ωB97M-V": {"on_each_member's_sign": {"agree": 3, "disagree": 0}, "on_each_pair's_order": {"agree": 2, "disagree": 0, "too_close_to_tell": 1}, "mean_difference": 1.23, "mean_absolute_difference_as_percent_of_the_mean_size": 5.3, "mean_absolute_difference_in_changes_between_members_as_percent_of_their_mean_size": 26.8}}}]}